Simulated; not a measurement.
{"formula": "SrMg2Cu2Ge2", "space_group": "R-3m", "property": "relaxed structure and formation energy", "method": {"name": "r²SCAN", "program": "dft", "known_error": "On alloys and other crystals with few anions or none in our tests, it missed measured formation enthalpies by 0.05 eV per atom and volumes by 1.5% on average. Its competing phases and elements may have used one too. Put on one zero, their energies agreed within 0.13 meV per atom in nine of ten, but about one magnetic run in fifty ended in another state."}, "notes": ["A learned potential took the relaxation's first steps, and DFT finished it. No distortion of lower symmetry was looked for, except any that an order of spins or orbitals brings, so the crystal may be unstable against one.", "The hull is built from a list of measured and predicted phases of these elements, in the same method. Most of those were relaxed by a learned potential and then loosely by DFT, which in a few left the potential's cell as it was.", "In our tests the cohesive energies of 22 transition metals missed by 0.4 eV per atom on average, and a compound carries its elements' errors in proportion.", "The states at the Fermi level are averaged over about 0.1 eV.", "The formation energy is relative to fcc Sr (ferromagnetic in r²SCAN, unlike the real metal; the moments lower that metal by about 8 meV per Sr atom), hcp Mg, fcc Cu and diamond Ge.", "Our list of phases has no other structure of this formula, so none was compared."], "structure": {"cell": {"a": 4.292, "c": 25.754}, "sites": [["Sr", "3a", 0, 0, 0], ["Mg", "6c", 0, 0, 0.1348], ["Cu", "6c", 0, 0, 0.4259], ["Ge", "6c", 0, 0, 0.2477]], "relaxed_in": "r²SCAN", "before_relaxation": {"source": "a calculated one from the Alexandria database", "space_group": "R-3m", "cell": {"a": 4.326, "c": 25.881}, "sites": [["Sr", "3a", 0, 0, 0], ["Mg", "6c", 0, 0, 0.1357], ["Cu", "6c", 0, 0, 0.4263], ["Ge", "6c", 0, 0, 0.2487]]}}, "values": {"formation_energy_eV_per_atom": -0.384, "energy_above_hull_meV_per_atom": 16, "cohesive_energy_eV_per_atom": 3.35, "band_gap_eV": 0.0, "states_at_fermi_level_per_eV_per_atom": 0.22, "unenhanced_sommerfeld_coefficient_mJ_per_K2_per_mol_of_atoms": 0.52, "density_g_per_cm3": 4.95, "volume_Å3_per_atom": 19.56, "magnetic_order": "none", "dimensions_of_bonding": 3, "is_polar": false, "nearest_neighbours_Å": {"Cu–Ge": 2.48, "Mg–Cu": 2.71, "Sr–Ge": 3.32}, "neighbours": {"Sr": "6 Ge at 3.32 Å, 6 Cu at 3.44 Å and 2 Mg at 3.47 Å", "Mg": "3 Cu at 2.71 Å, 4 Ge (3 at 2.78 and 1 at 2.91 Å), 3 Mg at 2.97 Å and 1 Sr at 3.47 Å", "Cu": "3 Ge at 2.48 Å, 3 Mg at 2.71 Å and 3 Sr at 3.44 Å", "Ge": "3 Cu at 2.48 Å, 4 Mg (3 at 2.78 and 1 at 2.91 Å) and 3 Sr at 3.32 Å"}, "shortest_distances_of_other_pairs_Å": {"Cu–Cu": 3.82}, "lowest_mixture_of_other_formulas": [{"formula": "Mg2Cu3Ge", "space_group": "P6_3/mmc", "share_of_atoms": 0.5, "formation_energy_eV_per_atom": -0.211, "structure_is_from": "the Materials Project"}, {"formula": "Sr2CuGe3", "space_group": "Fmmm", "share_of_atoms": 0.214, "formation_energy_eV_per_atom": -0.617, "structure_is_from": "Alexandria"}, {"formula": "SrMgGe", "space_group": "P4/nmm", "share_of_atoms": 0.214, "formation_energy_eV_per_atom": -0.64, "structure_is_by_analogy": true}, {"formula": "Mg2Ge", "space_group": "Fm-3m", "share_of_atoms": 0.071, "formation_energy_eV_per_atom": -0.351, "structure_is_from": "the Materials Project"}], "energy_above_that_mixture_meV_per_atom": 16}, "notes_on_the_results": {"notes": ["No moments survive from a start with parallel spins.", "Its electrons could fill whole bands, but these overlap the next by at least 1.01 eV."]}, "run_times": {"relaxation_and_ground_state": ["The learned potential PET-MAD, first guess at the structure, which DFT may not use (7 atoms): 13 s on 4 vCPUs (Intel Xeon).", "r²SCAN single point, 4 runs (7 atoms): from 9 s (81 k-points, spin-polarised) to 17 s (722 k-points) on 4 vCPUs (AMD EPYC), summing to 47 s.", "r²SCAN relaxation (7 atoms, 338 k-points, 4 steps): 13 s on 4 vCPUs (AMD EPYC).", "r²SCAN relaxation (7 atoms, 722 k-points, 3 steps): 6 s on 16 vCPUs (Intel Xeon).", "r²SCAN single point with band energies (7 atoms, 392 k-points, bands at 180 k-points): 22 s on 4 vCPUs (AMD EPYC).", "Together these used 7.9 vCPU-minutes."]}}